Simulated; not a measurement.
{"formula": "CuNb13O33", "space_group": "C2/m", "property": "point defect", "of": {"defect": "interstitial Cu"}, "method": {"name": "DD-RSH-CAM supercell at one k-point, with the atoms held where r²SCAN left them after a search in PBEsol, and corrected for its size", "program": "VASP 6.6.1, with our DFT code for the band gap and the permittivities, and pydefect 0.10.1 for the correction"}, "notes": ["Each charge's spin was chosen at a k-point that splits degenerate levels, and in PBEsol unless another came close there, so a higher one may be the true one. Only its likeliest places were calculated, so a lower one may have been missed. Only the nearest neighbours are listed, so longer bonds may be left out.", "The remaining notes are on the crystal's structure and ground state.", "r²SCAN binds monovalent Cu in oxides too weakly against divalent Cu and the metal, by about 0.1 eV for each Cu atom in our test against measurement. So it makes Cu₂O unstable against CuO and Cu, though the real one is stable.", "r²SCAN puts Cu's and Ag's filled d levels too high, so such a compound's gap is typically 0.8 to 1.5 eV too narrow, and can close."], "caution": "Some of these results are doubtful; see the notes after them.", "structure": {"cell": {"a": 22.619, "b": 3.811, "c": 15.502, "beta": 91.55}, "sites": [["Cu", "2a", 0, 0, 0], ["Nb", "2c", 0, 0, 0.5], ["Nb", "4i", 0.0694, 0, 0.7285], ["Nb", "4i", 0.088, 0, 0.1805], ["Nb", "4i", 0.1389, 0, 0.9665], ["Nb", "4i", 0.156, 0, 0.4082], ["Nb", "4i", 0.2242, 0, 0.6384], ["Nb", "4i", 0.2927, 0, 0.8726], ["O", "2d", 0, 0.5, 0.5], ["O", "4i", 0.0125, 0, 0.2116], ["O", "4i", 0.0345, 0, 0.6198], ["O", "4i", 0.0731, 0, 0.0486], ["O", "4i", 0.0825, 0, 0.4531], ["O", "4i", 0.102, 0, 0.8649], ["O", "4i", 0.129, 0, 0.2896], ["O", "4i", 0.1526, 0, 0.6931], ["O", "4i", 0.1821, 0, 0.113], ["O", "4i", 0.1959, 0, 0.5267], ["O", "4i", 0.2235, 0, 0.9307], ["O", "4i", 0.2512, 0, 0.3624], ["O", "4i", 0.2664, 0, 0.7637], ["O", "4i", 0.3201, 0, 0.5989], ["O", "4i", 0.3456, 0, 0.0028], ["O", "4i", 0.3884, 0, 0.8336], ["O", "4i", 0.4294, 0, 0.2536]], "relaxed_in": "r²SCAN", "starting_structure": "a measured one from the Crystallography Open Database"}, "values": {"host_band_gap_eV": 3.02, "stable_charges": null, "transition_levels": [{"charges": "+3/+2", "above_valence_band_eV": 0.06, "below_conduction_band_eV": 2.96}, {"charges": "+2/+1", "above_valence_band_eV": null, "below_conduction_band_eV": null}, {"charges": "+1/0", "above_valence_band_eV": null, "below_conduction_band_eV": null}]}, "ground_state": {"method": "r²SCAN", "program": "our DFT code", "energy_above_hull_meV_per_atom": 3, "magnetic_order": "none"}, "notes_on_the_results": {"notes": ["By its imaginary polar vibration the perfect crystal would distort at 0 K, and these numbers are for the undistorted form.", "Charges from +3 to −1 were calculated, in a supercell of 141 atoms whose images lie 11.4 Å apart. There, at one mean-value k-point, away from Γ, VASP relaxed eleven defect structures with PBEsol, and then, with r²SCAN, the best at each charge that the defect held. A relaxation stops, often at its first step in the second functional, once it is predicted to gain under 4 meV more in the first or 8 meV in the second, and that gain is counted. One that runs out of steps may have up to 50 meV left. The size correction (after Kumagai and Oba) uses a static permittivity taken as 42 to over 200 by axis. In our DFT code's perturbation theory with r²SCAN a polar vibration is imaginary, at 131i cm⁻¹, so the crystal has no static permittivity of its own, and that vibration is taken as real and very soft.", "VASP then ran DD-RSH-CAM on three of the defect's structures and on the perfect cell, with the atoms held. Those are the states that were stable in r²SCAN or might become so, with any other spin that lay lowest in PBEsol but that neither of the two could hold, and the hybrid hasn't tested any other charge. The valence-band top is the perfect cell's highest level, moved by r²SCAN's step from its k-point to the true top, and the gap of 3.0 eV is DD-RSH-CAM's by our DFT code. DD-RSH-CAM's share of exact exchange falls from 100% at short range to 19% at long range, which is the inverse of the crystal's electronic permittivity, and is half way between at 0.4 Å. Where a band edge is made of d levels whose shell isn't full, DD-RSH-CAM's gap can be far too wide: by 1 to 3 eV in the monoxides from MnO to NiO (Liu et al., 2020, J. Phys.: Condens. Matter 32, 015502). In our tests it is 0.7 eV too wide in TiO₂, whose shell is empty, and in LiCoO₂, whose cobalt has no moment, it is 6.5 eV where HSE06 gives 4.2. In our tests DD-RSH-CAM gives Cu₂O its measured gap, but makes those of CuCl, CuBr and CuI 0.5 to 0.8 eV too wide.", "As the Fermi level rises through the gap, the defect's charge seems to go from +3 to +2, then +1, then 0. (+3/+2) lies 0.06 eV above the valence-band top and 2.96 eV below the conduction-band bottom. (+2/+1) isn't settled: at a charge of +1, a further electron may well be held like the one before it, but this method can't show by how much. (+1/0) isn't settled: at a charge of +1, a further electron may well be held like the one before it, but this method can't show by how much. It isn't known whether the defect can turn negative.", "Counting from the valence-band top, the study from r²SCAN's energies, in HSE06's gap of 2.0 eV, has (+3/+2) at 0.73 eV; (+2/+1) at 1.93 eV; (+1/0) not settled. That puts (+3/+2) 1.24 eV and (+2/+1) 0.04 eV below HSE06's conduction-band bottom.", "At a charge of +2, with one unpaired electron and 73% of the atoms' spin on one Cu, it has 4 O at 1.88 to 1.93 Å. At a charge of +3, it has 4 O at 1.80 Å.", "At a charge of +3, DD-RSH-CAM leaves a force of 0.7 eV/Å, net of any in the perfect cell, on an atom, so that state might gain up to some tenths of an eV by relaxing.", "Where Cu has a partly filled d or f shell, its levels are less sure, since its structures and spins come from semilocal functionals, and a hybrid too can misplace such a shell. That near the valence-band top, and at so high a charge, (+3/+2) may not lie in the gap at all, given the error of the correction for the cell's size.", "These further numbers aren't settled. By DD-RSH-CAM's own states, at +3, +2 and +1, (+2/+1) lies 0.97 eV inside the conduction band."], "on_the_method": {"known_error": "This sort of defect wasn't checked systematically, but donors' levels deeper than 0.1 eV were 0.4 eV from measured ones on average, and anion vacancies' 0.2 eV."}}, "run_times": {"this_property": ["Our DFT code, r²SCAN DFPT permittivity and Born charges with their ground state (47 atoms, 40 k-points, further k-points of its own for the field's response): 2.7 min on 16 vCPUs (AMD EPYC).", "Our DFT code, RPA@r²SCAN dielectric matrix at one q-point with its ground state (47 atoms, 3 k-points, 2,786 empty bands, 100 eV screening cutoff): 5.2 min on 16 vCPUs (AMD EPYC).", "Our DFT code, DD-RSH-CAM single point (47 atoms, 20 k-points): 5.2 min on 32 vCPUs (Intel Xeon).", "Our DFT code, DD-RSH-CAM's screened stand-in single point with band energies (47 atoms, 20 k-points, bands at 3 k-points): 8.6 min on 32 vCPUs (Intel Xeon).", "Our DFT code, r²SCAN single point (47 atoms, 20 k-points): 11 s on 16 vCPUs (AMD EPYC).", "Our DFT code, HSE06 single point with band energies (47 atoms, 20 k-points, bands at 3 k-points): 8.5 min on 32 vCPUs (Intel Xeon).", "Our DFT code, r²SCAN single point with band energies (47 atoms, 40 k-points, bands at 4 k-points): 11 s on 16 vCPUs (AMD EPYC).", "Our DFT code, r²SCAN DFPT Γ-point phonons, permittivity and Born charges with their ground state (47 atoms, 40 k-points, further k-points of its own for the field's response): 9.4 min on 16 vCPUs (AMD EPYC).", "pydefect, finite-size charge corrections, 16 runs: 2 to 5 s each on 4 vCPUs (AMD EPYC), summing to 55 s.", "Its runs, timed or not, include those on the perfect crystal, and the semilocal search for the defect's structures."]}}